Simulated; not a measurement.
{"series": "Ru adatoms at a B step (with a triangular microfacet) of Ru(0001), with a solute in its edge", "what_changes": "the solute", "about": "These values are gathered from the members' own records, and the series may have further members that aren't given here. A pair of members is compared in the methods that have both. The methods disagree on it if two put it in opposite orders, each by more than any stated margin, and it's otherwise too close to tell if one is within that margin. Signs are counted likewise. A percentage is null where the mean size is within the margin. Agreement between methods doesn't show that they're right.", "quantities": [{"quantity": "barrier for hopping along the step's foot, in eV", "methods_and_checks": ["Plane-wave PAW in the DFT code. Sites and paths were searched on a learned potential that was corrected to each member's first method, and were converged in every semilocal one, while any hybrid's values are single points. The steps lie only four to six rows apart, and wider terraces weren't tried. That, the slab's thinness and its k-mesh can each move a small value by a large part of itself. A barrier for hopping is the highest saddle on the lowest route that was found from the adatom's lowest site to a copy of it, less that site's energy. Against 5 measured barriers along steps, r²SCAN+rVV10's median error is 35% (0.27 eV), and against 10 measured Ehrlich–Schwoebel barriers it is 0.15 eV (120% of their mean size), with 0.68 eV the worst. PBEsol's are 39% and 136%, and RPBE's 30% and 98%. Always guessing the median measured value would err by 18% and 0.05 eV (44%), so both miss our marks. It was noticed afterwards that one measured descent probably counts from a trap at the step's brink. Counted so, r²SCAN+rVV10's median error falls to 0.10 eV (85%), which still misses. Real steps have kinks, at which descent can be easier."], "members": [{"member": "none", "note": "Its own record lists a doubt.", "PBEsol": 0.675, "r²SCAN+rVV10": 0.653, "RPBE": 0.581}, {"member": "Mg", "note": "Its own record lists a doubt, and the adatom is only metastable on the surface.", "PBEsol": 1.249, "r²SCAN+rVV10": 1.201, "RPBE": 1.13}, {"member": "Al", "note": "Its own record lists a doubt.", "PBEsol": 0.781, "r²SCAN+rVV10": 0.746, "RPBE": 0.611}, {"member": "Si", "note": "Its own record lists a doubt.", "PBEsol": 0.735, "r²SCAN+rVV10": 0.711, "RPBE": 0.626}, {"member": "Ti", "note": "Its own record lists a doubt, and the adatom is only metastable on the surface.", "PBEsol": 0.588, "r²SCAN+rVV10": 0.644, "RPBE": 0.489}, {"member": "Mn", "note": "Its own record lists a doubt.", "PBEsol": 0.596, "r²SCAN+rVV10": 0.917, "RPBE": 0.667}, {"member": "Co", "note": "Its own record lists a doubt.", "PBEsol": 0.653, "r²SCAN+rVV10": 0.622, "RPBE": 0.546}, {"member": "Ni", "note": "Its own record lists a doubt.", "PBEsol": 0.745, "r²SCAN+rVV10": 0.617, "RPBE": 0.663}, {"member": "Cu", "note": "Its own record lists a doubt.", "PBEsol": 0.95, "r²SCAN+rVV10": 0.806, "RPBE": 0.853}, {"member": "Zn", "note": "Its own record lists a doubt.", "PBEsol": 0.999, "r²SCAN+rVV10": 0.907, "RPBE": 0.894}, {"member": "Ge", "note": "Its own record lists a doubt, and the adatom is only metastable on the surface.", "PBEsol": 0.754, "r²SCAN+rVV10": 0.719, "RPBE": 0.648}, {"member": "Ag", "note": "Its own record lists a doubt, and the adatom is only metastable on the surface.", "PBEsol": 1.114, "r²SCAN+rVV10": 1.003, "RPBE": 0.892}, {"member": "In", "note": "Its own record lists a doubt, and the adatom is only metastable on the surface.", "PBEsol": 1.198, "r²SCAN+rVV10": 1.175, "RPBE": 1.031}, {"member": "Sn", "note": "Its own record lists a doubt.", "PBEsol": 1.187, "r²SCAN+rVV10": 1.152, "RPBE": 1.008}, {"member": "Ta", "note": "Its own record lists a doubt.", "PBEsol": 0.761, "r²SCAN+rVV10": 0.706, "RPBE": 0.668}, {"member": "W", "note": "Its own record lists a doubt.", "PBEsol": 0.751, "r²SCAN+rVV10": 0.653, "RPBE": 0.712}], "agreement": {"margin": 0.02, "all methods": {"on_each_member's_sign": {"agree": 16, "disagree": 0}, "on_each_pair's_order": {"agree": 85, "disagree": 20, "too_close_to_tell": 15}}, "r²SCAN+rVV10 against PBEsol": {"on_each_member's_sign": {"agree": 16, "disagree": 0}, "on_each_pair's_order": {"agree": 90, "disagree": 12, "too_close_to_tell": 18}, "mean_difference": -0.0315, "mean_absolute_difference_as_percent_of_the_mean_size": 9.2, "mean_absolute_difference_in_changes_between_members_as_percent_of_their_mean_size": 38.2}, "RPBE against PBEsol": {"on_each_member's_sign": {"agree": 16, "disagree": 0}, "on_each_pair's_order": {"agree": 96, "disagree": 7, "too_close_to_tell": 17}, "mean_difference": -0.107, "mean_absolute_difference_as_percent_of_the_mean_size": 13.5, "mean_absolute_difference_in_changes_between_members_as_percent_of_their_mean_size": 26.6}}}, {"quantity": "Ehrlich–Schwoebel barrier, by a hop, in eV", "methods_and_checks": ["Plane-wave PAW in the DFT code. Sites and paths were searched on a learned potential that was corrected to each member's first method, and were converged in every semilocal one, while any hybrid's values are single points. The steps lie only four to six rows apart, and wider terraces weren't tried. That, the slab's thinness and its k-mesh can each move a small value by a large part of itself. An Ehrlich–Schwoebel barrier is the descent's saddle less that of the terrace's hop. Against 5 measured barriers along steps, r²SCAN+rVV10's median error is 35% (0.27 eV), and against 10 measured Ehrlich–Schwoebel barriers it is 0.15 eV (120% of their mean size), with 0.68 eV the worst. PBEsol's are 39% and 136%, and RPBE's 30% and 98%. Always guessing the median measured value would err by 18% and 0.05 eV (44%), so both miss our marks. It was noticed afterwards that one measured descent probably counts from a trap at the step's brink. Counted so, r²SCAN+rVV10's median error falls to 0.10 eV (85%), which still misses. Real steps have kinks, at which descent can be easier."], "members": [{"member": "none", "note": "Its own record lists a doubt.", "PBEsol": 0.263, "r²SCAN+rVV10": 0.336, "RPBE": 0.177}, {"member": "Mg", "note": "Its own record lists a doubt, and the adatom is only metastable on the surface.", "PBEsol": 0.344, "r²SCAN+rVV10": 0.404, "RPBE": 0.198}, {"member": "Al", "note": "Its own record lists a doubt.", "PBEsol": 0.273, "r²SCAN+rVV10": 0.393, "RPBE": 0.162}, {"member": "Si", "note": "Its own record lists a doubt.", "PBEsol": 0.09, "r²SCAN+rVV10": 0.307, "RPBE": -0.02}, {"member": "Ti", "note": "Its own record lists a doubt, and the adatom is only metastable on the surface.", "PBEsol": 0.28, "r²SCAN+rVV10": 0.348, "RPBE": 0.161}, {"member": "Mn", "note": "Its own record lists a doubt.", "PBEsol": 0.181, "r²SCAN+rVV10": 0.404}, {"member": "Co", "note": "Its own record lists a doubt.", "PBEsol": 0.211, "r²SCAN+rVV10": 0.37, "RPBE": 0.145}, {"member": "Ni", "note": "Its own record lists a doubt.", "PBEsol": 0.231, "r²SCAN+rVV10": 0.286, "RPBE": 0.147}, {"member": "Cu", "note": "Its own record lists a doubt.", "PBEsol": 0.297, "r²SCAN+rVV10": 0.398, "RPBE": 0.197}, {"member": "Zn", "note": "Its own record lists a doubt.", "PBEsol": 0.329, "r²SCAN+rVV10": 0.426, "RPBE": 0.207}, {"member": "Ge", "note": "Its own record lists a doubt, and the adatom is only metastable on the surface.", "PBEsol": 0.253, "r²SCAN+rVV10": 0.41, "RPBE": 0.187}, {"member": "Ag", "note": "Its own record lists a doubt, and the adatom is only metastable on the surface.", "PBEsol": 0.383, "r²SCAN+rVV10": 0.489, "RPBE": 0.262}, {"member": "In", "note": "Its own record lists a doubt, and the adatom is only metastable on the surface.", "PBEsol": 0.375, "r²SCAN+rVV10": 0.461, "RPBE": 0.284}, {"member": "Sn", "note": "Its own record lists a doubt.", "PBEsol": 0.395, "r²SCAN+rVV10": 0.489, "RPBE": 0.316}, {"member": "Ta", "note": "Its own record lists a doubt.", "PBEsol": 0.225, "r²SCAN+rVV10": 0.313, "RPBE": 0.053}, {"member": "W", "note": "Its own record lists a doubt.", "PBEsol": -0.034, "r²SCAN+rVV10": 0.072, "RPBE": -0.165}], "agreement": {"margin": 0.02, "all methods": {"on_each_member's_sign": {"agree": 14, "disagree": 1, "too_close_to_tell": 1}, "on_each_pair's_order": {"agree": 82, "disagree": 11, "too_close_to_tell": 27}}, "r²SCAN+rVV10 against PBEsol": {"on_each_member's_sign": {"agree": 15, "disagree": 1}, "on_each_pair's_order": {"agree": 87, "disagree": 9, "too_close_to_tell": 24}, "mean_difference": 0.113, "mean_absolute_difference_as_percent_of_the_mean_size": 43.5, "mean_absolute_difference_in_changes_between_members_as_percent_of_their_mean_size": 45.4}, "RPBE against PBEsol": {"on_each_member's_sign": {"agree": 14, "disagree": 0, "too_close_to_tell": 1}, "on_each_pair's_order": {"agree": 81, "disagree": 1, "too_close_to_tell": 23}, "mean_difference": -0.107, "mean_absolute_difference_as_percent_of_the_mean_size": 40.3, "mean_absolute_difference_in_changes_between_members_as_percent_of_their_mean_size": 28.0}}}, {"quantity": "Ehrlich–Schwoebel barrier, by exchange, in eV", "methods_and_checks": ["Plane-wave PAW in the DFT code. Sites and paths were searched on a learned potential that was corrected to each member's first method, and were converged in every semilocal one, while any hybrid's values are single points. The steps lie only four to six rows apart, and wider terraces weren't tried. That, the slab's thinness and its k-mesh can each move a small value by a large part of itself. An Ehrlich–Schwoebel barrier is the descent's saddle less that of the terrace's hop. Against 5 measured barriers along steps, r²SCAN+rVV10's median error is 35% (0.27 eV), and against 10 measured Ehrlich–Schwoebel barriers it is 0.15 eV (120% of their mean size), with 0.68 eV the worst. PBEsol's are 39% and 136%, and RPBE's 30% and 98%. Always guessing the median measured value would err by 18% and 0.05 eV (44%), so both miss our marks. It was noticed afterwards that one measured descent probably counts from a trap at the step's brink. Counted so, r²SCAN+rVV10's median error falls to 0.10 eV (85%), which still misses. Real steps have kinks, at which descent can be easier."], "members": [{"member": "none", "note": "Its own record lists a doubt.", "PBEsol": 0.246, "r²SCAN+rVV10": 0.24, "RPBE": 0.238}, {"member": "Mg", "note": "Its own record lists a doubt, and the adatom is only metastable on the surface.", "PBEsol": -0.053, "RPBE": -0.043}, {"member": "Al", "note": "Its own record lists a doubt.", "PBEsol": -0.311, "r²SCAN+rVV10": -0.081, "RPBE": -0.218}, {"member": "Si", "note": "Its own record lists a doubt.", "PBEsol": -0.51, "r²SCAN+rVV10": -0.258, "RPBE": -0.409}, {"member": "Ti", "note": "Its own record lists a doubt, and the adatom is only metastable on the surface.", "PBEsol": -0.638, "r²SCAN+rVV10": -0.385, "RPBE": -0.471}, {"member": "Mn", "note": "Its own record lists a doubt.", "PBEsol": -0.337, "RPBE": -0.255}, {"member": "Co", "note": "Its own record lists a doubt.", "PBEsol": -0.096, "r²SCAN+rVV10": -0.178, "RPBE": -0.115}, {"member": "Ni", "note": "Its own record lists a doubt.", "r²SCAN+rVV10": -0.085}, {"member": "Ge", "note": "Its own record lists a doubt, and the adatom is only metastable on the surface.", "PBEsol": -0.359, "RPBE": -0.267}, {"member": "Ag", "note": "Its own record lists a doubt, and the adatom is only metastable on the surface.", "PBEsol": -0.028, "r²SCAN+rVV10": 0.133, "RPBE": 0.008}, {"member": "Sn", "note": "Its own record lists a doubt.", "r²SCAN+rVV10": 0.101, "RPBE": -0.112}, {"member": "Ta", "note": "Its own record lists a doubt.", "PBEsol": -0.265, "r²SCAN+rVV10": -0.015, "RPBE": -0.122}, {"member": "W", "note": "Its own record lists a doubt.", "PBEsol": 0.017, "r²SCAN+rVV10": 0.23, "RPBE": 0.115}]}, {"quantity": "energy at the step's foot, from the terrace, in eV", "methods_and_checks": ["Plane-wave PAW in the DFT code. Sites and paths were searched on a learned potential that was corrected to each member's first method, and were converged in every semilocal one, while any hybrid's values are single points. The steps lie only four to six rows apart, and wider terraces weren't tried. That, the slab's thinness and its k-mesh can each move a small value by a large part of itself. It is negative where the step's foot binds the adatom more strongly than the terrace does. It wasn't checked against measurements."], "members": [{"member": "none", "note": "Its own record lists a doubt.", "PBEsol": -0.71, "r²SCAN+rVV10": -0.683, "RPBE": -0.489}, {"member": "Mg", "note": "Its own record lists a doubt, and the adatom is only metastable on the surface.", "PBEsol": -0.683, "r²SCAN+rVV10": -0.671, "RPBE": -0.46}, {"member": "Al", "note": "Its own record lists a doubt.", "PBEsol": -0.566, "r²SCAN+rVV10": -0.578, "RPBE": -0.355}, {"member": "Si", "note": "Its own record lists a doubt.", "PBEsol": -0.506, "r²SCAN+rVV10": -0.537, "RPBE": -0.304}, {"member": "Ti", "note": "Its own record lists a doubt, and the adatom is only metastable on the surface.", "PBEsol": -0.641, "r²SCAN+rVV10": -0.644, "RPBE": -0.423}, {"member": "Mn", "note": "Its own record lists a doubt.", "PBEsol": -0.605, "r²SCAN+rVV10": -0.623, "RPBE": -0.405}, {"member": "Co", "note": "Its own record lists a doubt.", "PBEsol": -0.62, "r²SCAN+rVV10": -0.58, "RPBE": -0.401}, {"member": "Ni", "note": "Its own record lists a doubt.", "PBEsol": -0.615, "r²SCAN+rVV10": -0.611, "RPBE": -0.41}, {"member": "Cu", "note": "Its own record lists a doubt.", "PBEsol": -0.621, "r²SCAN+rVV10": -0.624, "RPBE": -0.42}, {"member": "Zn", "note": "Its own record lists a doubt.", "PBEsol": -0.606, "r²SCAN+rVV10": -0.607, "RPBE": -0.404}, {"member": "Ge", "note": "Its own record lists a doubt, and the adatom is only metastable on the surface.", "PBEsol": -0.536, "r²SCAN+rVV10": -0.556, "RPBE": -0.336}, {"member": "Ag", "note": "Its own record lists a doubt, and the adatom is only metastable on the surface.", "PBEsol": -0.67, "r²SCAN+rVV10": -0.67, "RPBE": -0.466}, {"member": "In", "note": "Its own record lists a doubt, and the adatom is only metastable on the surface.", "PBEsol": -0.617, "r²SCAN+rVV10": -0.611, "RPBE": -0.411}, {"member": "Sn", "note": "Its own record lists a doubt.", "PBEsol": -0.591, "r²SCAN+rVV10": -0.599, "RPBE": -0.386}, {"member": "Sb", "note": "Its own record lists a doubt, and the adatom is only metastable on the surface.", "PBEsol": -0.611, "r²SCAN+rVV10": -0.63, "RPBE": -0.406}, {"member": "Ta", "note": "Its own record lists a doubt.", "PBEsol": -0.711, "r²SCAN+rVV10": -0.633, "RPBE": -0.543}, {"member": "W", "note": "Its own record lists a doubt.", "PBEsol": -0.772, "r²SCAN+rVV10": -0.687, "RPBE": -0.598}, {"member": "Bi", "note": "Its own record lists a doubt, and the adatom is only metastable on the surface.", "PBEsol": -0.657, "r²SCAN+rVV10": -0.667, "RPBE": -0.447}], "agreement": {"margin": 0.02, "all methods": {"on_each_member's_sign": {"agree": 18, "disagree": 0}, "on_each_pair's_order": {"agree": 98, "disagree": 4, "too_close_to_tell": 51}}, "r²SCAN+rVV10 against PBEsol": {"on_each_member's_sign": {"agree": 18, "disagree": 0}, "on_each_pair's_order": {"agree": 103, "disagree": 3, "too_close_to_tell": 47}, "mean_difference": 0.00706, "mean_absolute_difference_as_percent_of_the_mean_size": 3.3, "mean_absolute_difference_in_changes_between_members_as_percent_of_their_mean_size": 45.8}, "RPBE against PBEsol": {"on_each_member's_sign": {"agree": 18, "disagree": 0}, "on_each_pair's_order": {"agree": 116, "disagree": 0, "too_close_to_tell": 37}, "mean_difference": 0.204, "mean_absolute_difference_as_percent_of_the_mean_size": 32.4, "mean_absolute_difference_in_changes_between_members_as_percent_of_their_mean_size": 20.2}}}, {"quantity": "adsorption energy at the step's foot, in eV", "methods_and_checks": ["Plane-wave PAW in the DFT code. Sites and paths were searched on a learned potential that was corrected to each member's first method, and were converged in every semilocal one, while any hybrid's values are single points. The steps lie only four to six rows apart, and wider terraces weren't tried. That, the slab's thinness and its k-mesh can each move a small value by a large part of itself. An adsorption energy is from the clean slab and the free atom, and is negative where the atom binds. Against 26 measured adsorption energies of metal atoms, nearly all on metals, r²SCAN+rVV10's median error is 26% (0.53 eV; always guessing the measured median gives 15%), and it binds too strongly in 21. That misses our mark of 10%."], "members": [{"member": "none", "note": "Its own record lists a doubt.", "PBEsol": -6.88, "r²SCAN+rVV10": -5.861, "RPBE": -5.205}, {"member": "Mg", "note": "Its own record lists a doubt, and the adatom is only metastable on the surface.", "PBEsol": -6.867, "r²SCAN+rVV10": -5.846, "RPBE": -5.188}, {"member": "Al", "note": "Its own record lists a doubt.", "PBEsol": -6.799, "r²SCAN+rVV10": -5.801, "RPBE": -5.13}, {"member": "Si", "note": "Its own record lists a doubt.", "PBEsol": -6.759, "r²SCAN+rVV10": -5.779, "RPBE": -5.099}, {"member": "Ti", "note": "Its own record lists a doubt, and the adatom is only metastable on the surface.", "PBEsol": -6.892, "r²SCAN+rVV10": -5.885, "RPBE": -5.215}, {"member": "Mn", "note": "Its own record lists a doubt.", "PBEsol": -6.845, "r²SCAN+rVV10": -5.843, "RPBE": -5.176}, {"member": "Co", "note": "Its own record lists a doubt.", "PBEsol": -6.826, "r²SCAN+rVV10": -5.815, "RPBE": -5.158}, {"member": "Ni", "note": "Its own record lists a doubt.", "PBEsol": -6.816, "r²SCAN+rVV10": -5.813, "RPBE": -5.155}, {"member": "Cu", "note": "Its own record lists a doubt.", "PBEsol": -6.815, "r²SCAN+rVV10": -5.809, "RPBE": -5.154}, {"member": "Zn", "note": "Its own record lists a doubt.", "PBEsol": -6.812, "r²SCAN+rVV10": -5.805, "RPBE": -5.149}, {"member": "Ge", "note": "Its own record lists a doubt, and the adatom is only metastable on the surface.", "PBEsol": -6.762, "r²SCAN+rVV10": -5.771, "RPBE": -5.104}, {"member": "Ag", "note": "Its own record lists a doubt, and the adatom is only metastable on the surface.", "PBEsol": -6.828, "r²SCAN+rVV10": -5.819, "RPBE": -5.164}, {"member": "In", "note": "Its own record lists a doubt, and the adatom is only metastable on the surface.", "PBEsol": -6.808, "r²SCAN+rVV10": -5.801, "RPBE": -5.141}, {"member": "Sn", "note": "Its own record lists a doubt.", "PBEsol": -6.789, "r²SCAN+rVV10": -5.791, "RPBE": -5.124}, {"member": "Sb", "note": "Its own record lists a doubt, and the adatom is only metastable on the surface.", "PBEsol": -6.799, "r²SCAN+rVV10": -5.798, "RPBE": -5.135}, {"member": "Ta", "note": "Its own record lists a doubt.", "PBEsol": -6.965, "r²SCAN+rVV10": -5.885, "RPBE": -5.341}, {"member": "W", "note": "Its own record lists a doubt.", "PBEsol": -7.032, "r²SCAN+rVV10": -5.946, "RPBE": -5.403}, {"member": "Bi", "note": "Its own record lists a doubt, and the adatom is only metastable on the surface.", "PBEsol": -6.825, "r²SCAN+rVV10": -5.817, "RPBE": -5.157}], "agreement": {"margin": 0.02, "all methods": {"on_each_member's_sign": {"agree": 18, "disagree": 0}, "on_each_pair's_order": {"agree": 101, "disagree": 0, "too_close_to_tell": 52}}, "r²SCAN+rVV10 against PBEsol": {"on_each_member's_sign": {"agree": 18, "disagree": 0}, "on_each_pair's_order": {"agree": 101, "disagree": 0, "too_close_to_tell": 52}, "mean_difference": 1.01, "mean_absolute_difference_as_percent_of_the_mean_size": 14.8, "mean_absolute_difference_in_changes_between_members_as_percent_of_their_mean_size": 35.1}, "RPBE against PBEsol": {"on_each_member's_sign": {"agree": 18, "disagree": 0}, "on_each_pair's_order": {"agree": 112, "disagree": 0, "too_close_to_tell": 41}, "mean_difference": 1.66, "mean_absolute_difference_as_percent_of_the_mean_size": 24.3, "mean_absolute_difference_in_changes_between_members_as_percent_of_their_mean_size": 19.5}}}]}